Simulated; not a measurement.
{"reaction": "Ga(NiPr2)3 → GaH(NiPr2)2 + iPrN=CMe2", "what": "β-Hydride elimination from NiPr2 in tris(diisopropylamido)gallium, in the gas", "ligands": {"NiPr2": "diisopropylamido"}, "about": "Each species is calculated as one uncharged molecule in vacuum, in its lowest form found, whatever its form in a real solid, liquid or vapour. Molecules are chosen to fill series, and some have never been made.", "series": ["β-Hydride elimination from NiPr2 in M(NiPr2)3, in the gas", "β-Hydride elimination from X in GaX3, in the gas", "β-Hydride elimination from NiPr2 in Ga(NiPr2)Z2, in the gas"], "method": {"program": "The DFT code, in Gaussian basis sets, with all electrons and scalar relativity (X2C).", "structures": "Shapes, conformers and spins were searched with the learned potential OrbMol-v2. The lowest few of each spin were then relaxed in PBE0-D3(BJ), which also gave the harmonic vibrations. That used x2c-TZVPPall on C and H, and the energies' basis on other atoms.", "energies": "Single points on those structures, each with a search for lower electronic states, in x2c-TZVPPall (quadruple zeta from K on) with added diffuse functions, and with no counterpoise correction. Open shells are unrestricted, and so is a singlet where that lowers it. Each species has the spin that is lowest in ωB97M-V, which is the main method. ωB97M(2) is a double hybrid.", "thermal_terms": "An ideal gas at 1 bar, of rigid rotors with PBE0-D3(BJ)'s unscaled harmonic vibrations. The entropy of modes under about 100 cm⁻¹ is damped by Grimme's formula. Only one conformer counts, so entropies and free energies of floppy molecules are rough. All the methods share these terms, and the spin–orbit shift.", "charges_and_bond_orders": "Intrinsic charges and spin populations come from the DFT code's own form of intrinsic atomic orbitals, and bond orders are Wiberg–Mayer indices in similar orbitals.", "spin_orbit_coupling": "Only degenerate radicals' first-order lowering is counted, from their PBE0 orbitals, or for a free atom from the DFT code's built-in PBE atom."}, "check_against_measurements": "This kind of step is unchecked, as the check had no such case. On 16 measured enthalpies of reductive elimination (of H2, CH4, SiH4 or a halogen, mostly from groups 13 and 14), ωB97M-V is off by a mean of 11 kJ/mol (3.7%), and passes the marks that were set beforehand.", "check_of_the_search": "Of 139 random reactions that were searched again, with 2.5 times the effort and other random starts, 0 of 263 species and 2 of 32 saddles came out over 4 kJ/mol lower. The largest fall in a barrier was 41 kJ/mol (13%). The reaction enthalpies moved by a mean of 0.1 kJ/mol (0.04%). That leaves out 1 whose repeat hadn't ended.", "products_less_reactants": {"enthalpy_at_298_K_kJ_per_mol": {"ωB97M-V": 85.5, "PBE0-D3(BJ)": 86.1, "r²SCAN-D4": 75.5, "ωB97M(2)": 83.2}, "agreement": "The 4 values agree on its sign. They span 11 kJ/mol, or 12% of ωB97M-V's.", "its_parts_kJ_per_mol": {"ωB97M-V electronic energy": 104.0, "spin–orbit shift": 0.0, "PBE0-D3(BJ) zero-point energy": -20.4, "heating to 298 K": 2.0}, "PBE0-D3(BJ)_entropy_at_298_K_J_per_mol_K": 227, "ωB97M-V_Gibbs_energy_at_1_bar_kJ_per_mol": {"298 K": 18, "500 K": -29, "700 K": -75}, "D3(BJ)_dispersion's_part_of_PBE0's_value_kJ_per_mol": 45.6}, "barrier": {"path": "One step, in the reactant's spin, in which a hydrogen moves from the ligand's β carbon to the centre, through a four-membered ring. No other mechanism was searched, and one may be faster.", "search": "It's the lowest found in 48 tries with the learned potential OrbMol-v2, refined in PBE0-D3(BJ). Only the potential's own saddle, which lies close by, was followed downhill to both sides.", "check_against_measurements": "This reaction counts as unchecked, as the check had too few cases like it. A check on 9 measured activation energies (of β-hydride elimination from alkyls of B, Al and Ga, and of the decay of SiH4, Si2H6 and GeH4) missed its marks, as only 5 gave a saddle in PBE0. With ωB97M-V added for such saddles, 9 of the same cases give one, and ωB97M-V is off by a mean of 10 kJ/mol (6.3%), and most on Si2H6, whose saddle lies under its products. Its changes between like molecules are 83% off, and too few are clear for a verdict.", "from_the_separate_reactants_to_the_saddle_without_tunnelling": {"enthalpy_at_298_K_kJ_per_mol": {"ωB97M-V": 150.6, "PBE0-D3(BJ)": 147.9, "r²SCAN-D4": 135.5, "ωB97M(2)": 153.4}, "agreement": "The 4 values agree on its sign. They span 18 kJ/mol, or 12% of ωB97M-V's.", "its_parts_kJ_per_mol": {"ωB97M-V electronic energy": 166.7, "spin–orbit shift": 0.0, "PBE0-D3(BJ) zero-point energy": -13.8, "heating to 298 K": -2.4}, "PBE0-D3(BJ)_entropy_at_298_K_J_per_mol_K": -18, "ωB97M-V_Gibbs_energy_at_1_bar_kJ_per_mol": {"298 K": 156, "500 K": 158, "700 K": 160}, "D3(BJ)_dispersion's_part_of_PBE0's_value_kJ_per_mol": -3.9}, "saddle_in_PBE0-D3(BJ)": {"imaginary_wavenumber_cm⁻¹": 659, "breaking": [{"bond": "C–H", "length_Å": 1.679, "order": 0.27}, {"bond": "Ga–N", "length_Å": 2.066, "order": 0.49}], "forming": [{"bond": "Ga–H", "length_Å": 1.704, "order": 0.5}], "moving_hydrogen's_intrinsic_charge_e": -0.14, "centre's_intrinsic_charge_e": 0.77, "atoms_Å": "Ga 0.000 0.000 0.000; C 0.369 2.721 2.963; C 0.955 1.975 1.768; C 2.206 2.675 1.240; N -0.027 1.704 0.728; C -0.653 2.875 0.127; C -2.120 3.023 0.518; C -0.490 2.942 -1.386; H 0.041 3.726 2.689; H 1.114 2.826 3.755; H -0.493 2.186 3.366; H 1.286 1.001 2.140; H 1.969 3.660 0.829; H 2.944 2.819 2.033; H 2.662 2.078 0.448; H -0.134 3.752 0.529; H -2.231 3.032 1.603; H -2.714 2.197 0.125; H -2.539 3.953 0.123; H 0.564 3.010 -1.659; H -0.905 2.053 -1.865; H -1.004 3.816 -1.793; C 1.090 -2.829 0.329; C 0.788 -1.768 1.349; C 1.755 -1.755 2.501; N -0.504 -1.389 1.444; C -1.031 -0.919 2.724; C -1.236 -2.090 3.678; C -2.359 -0.225 2.492; H 2.154 -2.864 0.094; H 0.514 -2.670 -0.580; H 0.787 -3.787 0.764; H 1.542 -0.572 0.443; H 2.774 -1.683 2.125; H 1.576 -0.947 3.206; H 1.666 -2.705 3.036; H -0.356 -0.193 3.199; H -1.677 -1.743 4.616; H -0.307 -2.604 3.918; H -1.916 -2.814 3.226; H -2.235 0.647 1.854; H -3.065 -0.914 2.022; H -2.787 0.105 3.441; C 0.552 -1.721 -3.628; C 0.331 -0.427 -2.846; C 1.684 0.163 -2.493; N -0.504 -0.615 -1.671; C -1.849 -1.100 -1.952; C -2.062 -2.555 -1.543; C -2.922 -0.223 -1.326; H 1.137 -1.525 -4.530; H -0.388 -2.178 -3.938; H 1.096 -2.444 -3.016; H -0.168 0.283 -3.530; H 2.248 0.377 -3.402; H 1.591 1.095 -1.932; H 2.266 -0.538 -1.891; H -1.987 -1.034 -3.039; H -3.060 -2.900 -1.826; H -1.955 -2.657 -0.461; H -1.329 -3.208 -2.019; H -3.922 -0.599 -1.557; H -2.850 0.803 -1.690; H -2.824 -0.212 -0.238"}}, "rates": {"method": "Transition-state theory for this one path, with no tunnelling or recrossing. It's capped where the step or its reverse would outrun the collisions of hard spheres 5 Å across. It's the forward rate alone, in the high-pressure limit, so a small molecule at a reactor's pressure can be far slower, and a surface far faster. The rates aren't checked against measurements, and an error of 10 kJ/mol changes one 8-fold at 300 °C. The methods share their entropies, whose error can be tenfold too, and isn't in the spread.", "200 °C": {"log10_of_the_rate_per_s": {"ωB97M-V": -4.4, "PBE0-D3(BJ)": -4.1, "r²SCAN-D4": -2.8, "ωB97M(2)": -4.8}, "spread_across_methods_in_powers_of_ten": 2.0, "in_ωB97M-V": {"set_by": "the saddle", "ΔH_kJ_per_mol": 150, "log10_of_the_prefactor_of_exp(−ΔH/RT)_per_s": 12.1}}, "300 °C": {"log10_of_the_rate_per_s": {"ωB97M-V": -1.4, "PBE0-D3(BJ)": -1.2, "r²SCAN-D4": 0.0, "ωB97M(2)": -1.7}, "spread_across_methods_in_powers_of_ten": 1.6, "in_ωB97M-V": {"set_by": "the saddle", "ΔH_kJ_per_mol": 150, "log10_of_the_prefactor_of_exp(−ΔH/RT)_per_s": 12.3}}, "400 °C": {"log10_of_the_rate_per_s": {"ωB97M-V": 0.7, "PBE0-D3(BJ)": 0.9, "r²SCAN-D4": 1.9, "ωB97M(2)": 0.5}, "spread_across_methods_in_powers_of_ten": 1.4, "in_ωB97M-V": {"set_by": "the saddle", "ΔH_kJ_per_mol": 150, "log10_of_the_prefactor_of_exp(−ΔH/RT)_per_s": 12.4}}}, "species": [{"species": "Ga(NiPr2)3", "name": "tris(diisopropylamido)gallium", "formula": "C18H42GaN3", "spin": "singlet", "starts_relaxed": {"by the learned potential": 52, "by DFT, until clearly higher": 2}, "in_PBE0-D3(BJ)": {"bonds_to_the_centre": [{"ligand": "NiPr2", "count": 2, "distances_Å": {"Ga–N": 1.837}, "bond_order": 0.93, "relaxed_force_constant_N_per_m": 321, "ligand's_intrinsic_charge_e": -0.29}, {"ligand": "NiPr2", "count": 1, "distances_Å": {"Ga–N": 1.848}, "bond_order": 0.86, "relaxed_force_constant_N_per_m": 313, "ligand's_intrinsic_charge_e": -0.29}], "angles_degrees": {"N–Ga–N": [115, 122]}, "centre's_charge_e": {"intrinsic": 0.86, "Bader": 1.68}, "dipole_moment_D": 0.12, "highest_filled_level_eV": -5.58, "orbital_gap_eV": 5.35, "zero_point_energy_kJ_per_mol": 1535.8, "entropy_at_298_K_J_per_mol_K": 779, "strongest_harmonic_infrared_bands_[cm⁻¹,km/mol]": [[1230, 358], [3042, 162], [3047, 147], [3120, 349], [3128, 176]], "atoms_Å": "Ga 0.000 0.000 0.000; C 1.781 3.376 -0.446; C 0.440 2.709 -0.746; C -0.607 3.757 -1.115; N 0.017 1.809 0.320; C -0.298 2.437 1.598; C 0.629 2.018 2.732; C -1.753 2.218 1.994; H 1.719 4.016 0.438; H 2.101 4.001 -1.282; H 2.550 2.623 -0.265; H 0.592 2.082 -1.628; H -0.767 4.472 -0.304; H -0.287 4.326 -1.990; H -1.567 3.291 -1.342; H -0.166 3.516 1.464; H 1.666 2.264 2.500; H 0.560 0.942 2.904; H 0.359 2.528 3.659; H -2.423 2.519 1.188; H -1.932 1.162 2.209; H -2.010 2.783 2.893; C 2.670 -0.506 1.189; C 1.672 -1.419 1.880; C 2.161 -2.862 1.786; N 0.342 -1.244 1.324; C -0.705 -2.097 1.859; C -2.046 -1.762 1.231; C -0.822 -1.997 3.378; H 3.654 -0.594 1.652; H 2.366 0.539 1.246; H 2.781 -0.777 0.134; H 1.676 -1.140 2.946; H 3.166 -2.949 2.204; H 1.517 -3.552 2.332; H 2.193 -3.184 0.742; H -0.496 -3.151 1.616; H -2.817 -2.448 1.586; H -2.011 -1.834 0.144; H -2.362 -0.750 1.501; H 0.096 -2.300 3.883; H -1.047 -0.969 3.674; H -1.625 -2.643 3.739; C -0.370 -2.978 -1.706; C 0.096 -1.696 -2.385; C 1.610 -1.701 -2.544; N -0.379 -0.481 -1.732; C -1.278 0.354 -2.518; C -0.660 0.870 -3.815; C -2.614 -0.331 -2.797; H -0.002 -3.855 -2.244; H -1.459 -3.031 -1.675; H 0.006 -3.027 -0.682; H -0.328 -1.702 -3.394; H 1.946 -2.559 -3.132; H 1.951 -0.787 -3.033; H 2.094 -1.765 -1.566; H -1.499 1.227 -1.897; H -1.332 1.581 -4.302; H -0.475 0.060 -4.525; H 0.289 1.372 -3.625; H -3.289 0.336 -3.338; H -3.096 -0.626 -1.864; H -2.481 -1.229 -3.407"}}, {"species": "GaH(NiPr2)2", "name": "bis(diisopropylamido)hydridogallium", "formula": "C12H29GaN2", "spin": "singlet", "starts_relaxed": {"by the learned potential": 48, "by DFT, until clearly higher": 2}, "in_PBE0-D3(BJ)": {"bonds_to_the_centre": [{"ligand": "H", "count": 1, "distances_Å": {"Ga–H": 1.549}, "bond_order": 0.9, "relaxed_force_constant_N_per_m": 227, "ligand's_intrinsic_charge_e": -0.16}, {"ligand": "NiPr2", "count": 1, "distances_Å": {"Ga–N": 1.843}, "bond_order": 0.92, "relaxed_force_constant_N_per_m": 297, "ligand's_intrinsic_charge_e": -0.28}, {"ligand": "NiPr2", "count": 1, "distances_Å": {"Ga–N": 1.821}, "bond_order": 1.02, "relaxed_force_constant_N_per_m": 345, "ligand's_intrinsic_charge_e": -0.26}], "angles_degrees": {"H–Ga–N": [119, 121], "N–Ga–N": [120]}, "centre's_charge_e": {"intrinsic": 0.69, "Bader": 1.48}, "dipole_moment_D": 0.6, "highest_filled_level_eV": -5.62, "orbital_gap_eV": 5.33, "zero_point_energy_kJ_per_mol": 1040.8, "entropy_at_298_K_J_per_mol_K": 620, "strongest_harmonic_infrared_bands_[cm⁻¹,km/mol]": [[662, 163], [1982, 146], [3041, 119], [3115, 138], [3122, 181]], "atoms_Å": "Ga 0.000 0.000 0.000; H -1.191 0.659 0.741; C -1.034 2.401 -2.312; C 0.397 1.994 -1.968; C 0.941 2.839 -0.827; N 0.527 0.575 -1.670; C 0.639 -0.259 -2.856; C 2.073 -0.334 -3.374; C 0.068 -1.647 -2.632; H -1.682 2.277 -1.441; H -1.088 3.445 -2.631; H -1.432 1.783 -3.118; H 1.023 2.201 -2.846; H 0.897 3.903 -1.068; H 0.350 2.697 0.085; H 1.977 2.572 -0.610; H 0.034 0.204 -3.650; H 2.497 0.664 -3.493; H 2.707 -0.885 -2.676; H 2.117 -0.837 -4.344; H 0.592 -2.162 -1.824; H 0.164 -2.258 -3.530; H -0.993 -1.593 -2.371; C 0.535 -0.725 3.238; C 0.556 -1.803 2.159; C -0.787 -2.517 2.079; N 0.964 -1.286 0.856; C 2.261 -1.719 0.359; C 3.416 -1.236 1.232; C 2.348 -3.226 0.138; H 1.505 -0.232 3.310; H -0.215 0.035 3.007; H 0.290 -1.151 4.215; H 1.299 -2.548 2.462; H -0.753 -3.315 1.336; H -1.574 -1.816 1.787; H -1.067 -2.948 3.043; H 2.382 -1.237 -0.615; H 4.376 -1.525 0.798; H 3.366 -1.669 2.235; H 3.394 -0.150 1.330; H 3.294 -3.488 -0.341; H 1.534 -3.578 -0.497; H 2.298 -3.776 1.080"}}, {"species": "iPrN=CMe2", "name": "N-isopropyl-2-propanimine", "formula": "C6H13N", "smiles": "CC(C)=NC(C)C", "spin": "singlet"}], "run_times": ["search over shapes, conformers and spins, with the learned potential OrbMol-v2, 3 runs (20 to 64 atoms): 51 to 1,129 s each on 4 vCPUs (AMD EPYC).", "PBE0-D3(BJ) relaxations and vibrations, in the DFT code (64 atoms): 1,025 s on 32 vCPUs (AMD EPYC).", "single points in four functionals, with PBE0's charges and bond orders, in the DFT code, 2 runs (64 atoms): 507 to 512 s each on 32 vCPUs (AMD EPYC).", "PBE0-D3(BJ) relaxations and vibrations, in the DFT code (44 atoms): 1,357 s on 16 vCPUs (Intel Xeon).", "single points in four functionals, with PBE0's charges and bond orders, in the DFT code (44 atoms): 342 s on 16 vCPUs (AMD EPYC).", "PBE0-D3(BJ) relaxations and vibrations, in the DFT code (20 atoms): 37 s on 8 vCPUs (AMD EPYC).", "single points in four functionals, with PBE0's charges and bond orders, in the DFT code (20 atoms): 65 s on 8 vCPUs (AMD EPYC).", "search for the saddle point, with the learned potential OrbMol-v2 (64 atoms): 5,321 s on 4 vCPUs (AMD EPYC).", "PBE0-D3(BJ) saddle search and vibrations, in the DFT code (64 atoms): 843 s on 32 vCPUs (AMD EPYC)."]}